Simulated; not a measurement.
{"formula": "PbIrF7", "space_group": "P-1", "property": "Mössbauer parameters", "of": {"nucleus": "193Ir"}, "method": {"name": "r²SCAN+rVV10", "program": "dft", "known_error": "These runs use the DFT code's usual PAW data, as the ground state did."}, "notes": ["The hyperfine field rests on the calculated magnetic order, leaves out its orbital and dipolar parts, which can be as large, and isn't given as a value. It has hardly been tested at this nucleus, and may be several times off.", "Spin–orbit coupling is left out, which can move the gradients at and beside Pb and Ir. In our tests it moved some heavy elements' by next to nothing, and Bi's in Bi₂Se₃ by over half.", "The gradients are those of the magnetic state, whose order, uneven filling of the orbitals or slight distortion can give a site a gradient or an asymmetry that the structure's symmetry forbids.", "The gradient at Ir depends on how its open d shell is filled, which spin–orbit coupling, left out here, can change. In our tests on four salts of Fe with nearly degenerate d orbitals, the splittings were mostly 1.6 to 3 times too large.", "The remaining notes are on the crystal's structure and ground state.", "Without a U, the gap in r²SCAN+rVV10 of a compound with moments on an open d shell can be several times too narrow.", "The magnetic orders were compared without spin–orbit coupling, which is strong on Ir, and can change which is lowest.", "r²SCAN+rVV10 can choose the wrong magnetic order, or give one to a crystal that really has none."], "caution": "The crystal's structure or ground state is in some doubt; see the notes after the results.", "values": {"sites": {"Ir": {"isomer_shift_mm_per_s": -0.43, "quadrupole_splitting_mm_per_s": 5.83, "Vzz_1e21_V_per_m2": 37.7, "asymmetry": 0.14, "Vzz_axis": "towards a neighbouring F", "contact_hyperfine_field_T": null}}}, "structure": {"cell": {"a": 4.634, "b": 7.371, "c": 7.509, "alpha": 107.15, "beta": 101.26, "gamma": 92.36}, "sites": [["Pb", "2i", 0.1704, 0.3444, 0.2959], ["Ir", "2i", 0.3496, 0.1875, 0.7835], ["F", "2i", 0.0408, 0.0543, 0.8434], ["F", "2i", 0.1137, 0.1857, 0.5428], ["F", "2i", 0.2194, 0.4185, 0.9022], ["F", "2i", 0.2821, 0.5675, 0.5939], ["F", "2i", 0.3386, 0.677, 0.2736], ["F", "2i", 0.423, 0.801, 0.9729], ["F", "2i", 0.4714, 0.9551, 0.6663]], "relaxed_in": "r²SCAN+rVV10", "starting_structure": "a guess, made by putting other elements into another crystal's structure, and relaxing or resizing it with learned potentials"}, "ground_state": {"method": "r²SCAN+rVV10", "program": "dft", "energy_above_hull_meV_per_atom": 0, "magnetic_order": "antiferromagnetic"}, "notes_on_the_results": {"notes": ["The parameters are for atoms at rest. Velocities are for the γ ray of 73 keV. The splitting has the sign of eQVzz, for the ground level's tabulated quadrupole moment Q of +751 mb (Stone, IAEA, INDC(NDS)-0833, 2021).", "At Ir the calculation gives a contact hyperfine field of size 84.0 T.", "By Löwdin's projections in the DFT code, Ir's d orbitals hold 6.39 electrons, and dxy + dx²−y² − (dxz + dyz)/2 − dz² is +0.58, with z along the axis of Vzz. These counts move charge from anions to cations, so they compare only between sites with like neighbours, and to about 0.03 electron. A positive imbalance makes Vzz more positive, but uneven p orbitals, which aren't counted, often outweigh it.", "The isomer shift is against Ir metal, from the density at the nucleus by a straight line that is fitted to the measured shifts of 7 sites. So few sites make the known error itself unsure, and five of them are complex ions, which we calculated in salts of our own choice.", "The remaining notes are on the crystal's structure and ground state.", "The ground state's band edges weren't searched for again with spin–orbit coupling, so its gap with that may be too wide."]}, "run_times": {"this_property": ["r²SCAN+rVV10 single point with electric field gradients (36 atoms, 96 k-points, spin-polarised): 2.2 min on 16 vCPUs (Intel Xeon).", "r²SCAN+rVV10 single point (36 atoms, 96 k-points, spin-polarised): 3.1 min on 16 vCPUs (Intel Xeon).", "Together these used 84 vCPU-minutes."]}}